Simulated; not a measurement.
{"material": "amorphous Hf₈₇Lu₁₃ oxynitride with 31% N", "nominal_atomic_percent": {"Hf": 32.52, "Lu": 4.86, "N": 19.41, "O": 43.21}, "how_its_cells_were_made": "The learned potential PET-MAD-S 1.6 cooled 6 melts of about 99 atoms (starting temperature 4100 to 4500 K) at 90 to 300 K/ps, with its pressure corrected to DFT's, to 45% of their starting temperature, and then to 300 K in a few ps. VASP, in r²SCAN+rVV10 without spin, then relaxed each glass's atoms and volume at 0 K. Springs kept the hot anions from pairing. So fast a quench leaves more disorder than a real glass has, and the composition may really crystallise or unmix.", "cell": "Number 3 of 5. One cell's values scatter about the glass's.", "atoms_in_the_cell": {"Hf": 32, "Lu": 5, "N": 19, "O": 43}, "structure": {"method": "A learned potential's quench, last relaxed in r²SCAN+rVV10 by our DFT code.", "cubic_cell_side_angstrom": 10.865, "positions_angstrom": {"Hf": [[6.61, 1.51, 5.14], [7.45, 9.98, 2.76], [6.66, 10.31, 7.72], [1.42, 10.64, 9.2], [5.3, 4.4, 4.86], [0.74, 1.98, 7.07], [3.16, 5.0, 7.22], [3.71, 2.56, 10.19], [6.28, 3.99, 8.35], [7.43, 7.77, 5.11], [7.04, 1.24, 10.81], [0.92, 2.72, 4.01], [5.13, 7.02, 2.22], [8.06, 7.29, 8.14], [4.44, 9.31, 4.3], [3.97, 8.12, 7.29], [10.3, 5.54, 3.28], [0.68, 4.61, 9.55], [1.86, 10.37, 1.72], [10.48, 8.51, 2.63], [1.59, 10.27, 5.43], [3.76, 1.82, 6.29], [4.79, 10.0, 10.73], [9.14, 2.62, 8.96], [9.39, 9.91, 10.48], [5.82, 4.01, 1.37], [9.31, 10.54, 5.68], [4.07, 1.39, 2.85], [5.09, 6.22, 10.09], [2.31, 6.68, 4.64], [0.17, 1.91, 0.7], [0.51, 7.74, 7.65]], "Lu": [[8.52, 2.85, 3.1], [2.29, 7.67, 10.58], [8.7, 4.83, 5.93], [8.63, 5.98, 0.38], [2.69, 4.45, 1.86]], "N": [[7.18, 3.47, 4.87], [6.27, 8.29, 3.37], [4.96, 1.01, 9.99], [3.98, 5.91, 5.58], [9.11, 1.54, 10.81], [0.05, 1.09, 5.4], [2.79, 8.61, 5.58], [7.98, 8.96, 6.88], [4.64, 2.5, 4.51], [2.22, 0.58, 7.3], [1.45, 4.8, 3.57], [4.1, 2.83, 1.33], [4.94, 5.07, 2.91], [8.95, 9.39, 1.53], [5.25, 4.12, 10.17], [0.35, 10.77, 0.39], [3.94, 6.44, 8.46], [4.74, 3.55, 7.07], [2.02, 1.57, 2.61]], "O": [[7.61, 10.49, 9.48], [10.43, 2.27, 2.54], [8.16, 3.9, 7.68], [4.8, 7.97, 0.35], [7.12, 2.3, 9.09], [3.53, 7.72, 3.24], [5.18, 9.19, 8.69], [6.42, 10.48, 1.05], [1.89, 1.61, 10.14], [2.29, 8.68, 8.37], [3.33, 0.22, 4.69], [0.87, 9.94, 3.49], [1.32, 8.39, 1.46], [5.49, 8.82, 5.97], [7.04, 6.28, 6.44], [10.0, 3.85, 4.53], [10.15, 6.74, 1.64], [8.63, 7.86, 9.96], [1.54, 6.27, 6.64], [0.01, 9.29, 6.36], [8.71, 4.67, 2.1], [10.82, 9.17, 9.16], [2.77, 9.85, 10.59], [3.91, 10.34, 1.99], [10.47, 1.01, 8.47], [3.39, 5.99, 0.58], [6.49, 6.0, 0.92], [6.86, 5.92, 9.09], [1.12, 3.86, 0.48], [2.07, 3.08, 5.92], [10.75, 3.62, 7.95], [5.41, 0.71, 6.66], [5.75, 0.12, 3.78], [8.71, 6.38, 4.39], [6.88, 2.36, 1.7], [0.33, 7.22, 4.07], [8.21, 0.73, 4.01], [8.84, 9.12, 4.25], [2.45, 3.88, 8.87], [7.94, 0.81, 6.64], [9.71, 6.55, 7.43], [0.86, 6.55, 9.45], [9.55, 4.31, 10.11]]}}, "density": {"method": "The volume that VASP's r²SCAN+rVV10 gave after the learned potential's quench.", "known_error": "It was 4% from the measured density (root mean square) in 45 oxide glasses and dense films.", "g_per_cm3": 9.76}, "thermal_conductivity": {"method": "Calculated by the harmonic theory of Allen and Feldman, in r²SCAN+rVV10 without spin, by our plane-wave PAW DFT code. That relaxed the cell's atoms again at its volume, to 0.003 eV/Å, and found its force constants by perturbation theory, at 500 eV and Γ. They were interpolated to 4×4×4 wavevectors, with the long-ranged forces of the Born charges. A mode's diffusivity sums its couplings to the others by the heat flux, and we gave that sum's delta function a Gaussian's standard deviation of 1.1 meV, which is four spacings of the lower half of the modes. The modes have Bose–Einstein statistics, and the structure is frozen at every temperature. Anharmonicity, the long free paths of sound waves, any electrons' heat and a film's interfaces are left out.", "known_error": "It usually reads low, and it failed its check on films. For about 55 bulk oxide glasses at room temperature, it gave a median 0.8 of the measured value, and 0.65 to 1.1 for eight in ten. About a quarter of those were measured as diffusivities, which we multiplied by our own heat capacities. For 19 oxide and nitride films the median was 0.8 too, but that range was 0.5 to 1.6, and it predicted the changes between one laboratory's films no better than assuming none. In–Zn and In–Ga–Zn oxides read 0.45 to 0.75, and no oxide of Hf or Zr could be checked. Other temperatures are nearly unchecked, and the cold values can be much lower still, as Si₃N₄'s was at 100 K.", "at_300_k_w_per_m_k": 0.795, "along_x_y_and_z_at_300_k_w_per_m_k": [0.837, 0.779, 0.769], "by_temperature_w_per_m_k": {"100 K": 0.42, "150 K": 0.557, "200 K": 0.662, "250 K": 0.739, "300 K": 0.795, "400 K": 0.865, "500 K": 0.904, "600 K": 0.928}}, "dielectric_response": {"method": "Perturbation theory in r²SCAN+rVV10 by our DFT code, on a shifted 2×2×2 mesh, with the ions' part from the harmonic modes at Γ. One soft mode can dominate that part in a cell.", "known_error": "These weren't themselves checked against measurements. In 356 oxide cells both constants were a median 2% above those of a method in VASP, whose static constant erred by about 25% against measured oxides. That one was 1.6 to 1.8 times too high for five of nine films with much La or Zr, and only 0.4 to 0.6 of the four highest measured constants, those of Nb₂O₅, SrTa₂O₆, LaLuO₃ and a bismuth borate.", "electronic_dielectric_constant": 5.25, "static_dielectric_constant": 22.5, "mean_born_charges_e": {"Hf": 4.86, "Lu": 3.82, "N": -3.24, "O": -2.63}}, "notes_on_the_results": {"remarks": ["2 of the 6 melts showed Bragg peaks at first, and ended amorphous only when cooled again, faster.", "One melt gave no relaxation. The relaxation stalled."]}, "run_times": ["r²SCAN+rVV10 relaxation, perturbation theory with a field and Allen–Feldman sums in our DFT code (99 atoms): 1,105 s on 16 vCPUs (AMD EPYC)."]}